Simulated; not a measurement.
{"formula": "Hf4CoRu3", "space_group": "Pmmm", "property": "Mössbauer parameters", "of": {"nucleus": "99Ru"}, "method": {"name": "r²SCAN", "program": "dft", "known_error": "In our tests its isomer shifts missed 11 measured ones by 0.06 mm/s on average, of a range of 1.9."}, "notes": ["The parameters are for atoms at rest. Velocities are for the γ ray of 89.4 keV. The coupling is eQVzz, for the excited level's tabulated quadrupole moment Q of +231 mb (Stone, IAEA, INDC(NDS)-0833, 2021). A site's number counts its element's sites in the structure's order.", "The hyperfine field rests on the calculated magnetic order, leaves out its orbital and dipolar parts, which can be as large, and isn't given as a value. In our tests on two oxides, with parallel spins, it was 0.9 and 2.9 times the measured one.", "The isomer shift is against Ru metal, from the density at the nucleus by a straight line that is fitted to the measured shifts of 11 sites. Four of those are complex ions, which we calculated in salts of our own choice. We haven't compared this nucleus's calculated couplings with measured ones.", "Spin–orbit coupling is left out, which can move the gradients at and beside Hf. In our tests it moved some heavy elements' by next to nothing, and Bi's in Bi₂Se₃ by over half.", "The gradients are those of the magnetic state, whose order, uneven filling of the orbitals or slight distortion can give a site a gradient or an asymmetry that the structure's symmetry forbids.", "The remaining notes are on the crystal's structure and ground state.", "r²SCAN puts the magnetic metals Cr, Fe and Co too low in energy beside many of their compounds, so one that has been made can seem unstable, most of all where that element is among its competing phases.", "r²SCAN can give a metal moments that are too large, or that the real one lacks, and can choose the wrong order."], "values": {"sites": {"Ru1": {"isomer_shift_mm_per_s": -0.09, "quadrupole_coupling_mm_per_s": 0.07, "Vzz_1e21_V_per_m2": 0.88, "asymmetry": 0.18, "Vzz_axis": "along b", "contact_hyperfine_field_T": null}, "Ru2": {"isomer_shift_mm_per_s": 0.02, "quadrupole_coupling_mm_per_s": 0.02, "contact_hyperfine_field_T": null}}, "mean_isomer_shift_mm_per_s": -0.02}, "structure": {"cell": {"a": 3.208, "b": 4.553, "c": 9.118}, "sites": [["Hf", "1a", 0, 0, 0], ["Hf", "1c", 0, 0, 0.5], ["Hf", "2r", 0, 0.5, 0.247], ["Co", "1f", 0.5, 0.5, 0], ["Ru", "1h", 0.5, 0.5, 0.5], ["Ru", "2s", 0.5, 0, 0.2494]], "relaxed_in": "r²SCAN", "starting_structure": "a calculated one from the Alexandria database"}, "ground_state": {"method": "r²SCAN", "program": "dft", "energy_above_hull_meV_per_atom": 22, "magnetic_order": "ferromagnetic"}, "notes_on_the_results": {"notes": ["At Ru1, a coarser mesh of k-points changes the quadrupole coupling by 0.01 mm/s.", "At Ru1 the calculation gives a contact hyperfine field of −1.6 T, counted as positive along the crystal's net spin moment.", "At Ru2, a coarser mesh of k-points changes the quadrupole coupling by 0.01 mm/s.", "So its gradient, in 10²¹ V/m², isn't given as a value: Vzz = +0.32 along b and η = 0.42.", "At Ru2 the calculation gives a contact hyperfine field of +11.8 T, counted as positive along the crystal's net spin moment.", "By Löwdin's projections, Ru1's d orbitals hold 7.43 electrons, and dxy + dx²−y² − (dxz + dyz)/2 − dz² is −0.01, with z along the axis of Vzz; Ru2's d orbitals hold 7.41 electrons, and dxy + dx²−y² − (dxz + dyz)/2 − dz² is 0.00, with z along the axis of Vzz. These counts move charge from anions to cations, so they compare only between sites with like neighbours, and to about 0.03 electron. A positive imbalance makes Vzz more positive, but uneven p orbitals, which aren't counted, often outweigh it."]}, "run_times": {"this_property": ["r²SCAN single point with electric field gradients, 2 runs (8 atoms, spin-polarised): 71 s (1,400 k-points) and 2.5 min (2,808 k-points) on 16 vCPUs (AMD EPYC).", "r²SCAN single point (8 atoms, 800 k-points, spin-polarised): 61 s on 16 vCPUs (AMD EPYC).", "Together these used 75 vCPU-minutes."]}}